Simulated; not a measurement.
{"formula": "Sr2GaZrS5", "space_group": "Cmc2_1", "property": "Bader charges", "method": {"name": "r²SCAN, with Bader's analysis of the density", "program": "our DFT code", "known_error": "In our tests on over 100 crystals, our DFT code's and VASP's mean charges of an element differed by 0.01 e in the median, and by about 0.3 e at most, in perchlorates, where our DFT code's match a calculation with all the electrons."}, "notes": ["Sites are numbered by element in the order of the structure's list, and are given only where an element's atoms differ by 0.05 e or more.", "A Bader charge is not an oxidation state: in a salt it's usually smaller, and in an alloy it also counts how the atoms share the space.", "Our own script averages the atoms' charges, and gives any maximum of the density on a bond between two like atoms of a non-metal or metalloid to those atoms.", "Electrons between the atoms, as in an electride, count as an atom's unless the density has a maximum there."], "caution": "The crystal's structure or ground state is in some doubt; see the notes after the results.", "structure": {"cell": {"a": 3.882, "b": 17.343, "c": 12.297}, "sites": [["Sr", "4a", 0, 0.1176, 0], ["Sr", "4a", 0, 0.1335, 0.3716], ["Ga", "4a", 0, 0.4444, 0.2512], ["Zr", "4a", 0, 0.2097, 0.6633], ["S", "4a", 0, 0.0491, 0.6476], ["S", "4a", 0, 0.2921, 0.0221], ["S", "4a", 0, 0.3148, 0.3127], ["S", "4a", 0, 0.3522, 0.6812], ["S", "4a", 0, 0.4969, 0.9114]], "relaxed_in": "r²SCAN", "starting_structure": "a calculated one from the Alexandria database"}, "values": {"mean_charges_e": {"Sr": 1.54, "Ga": 1.24, "Zr": 1.96, "S": -1.26}, "charges_of_unlike_sites_e": {"S1": -1.05, "S2": -1.37, "S3": -1.31, "S4": -1.36, "S5": -1.2}, "mean_basin_volumes_Å3": {"Sr": 18.4, "Ga": 12.5, "Zr": 14.1, "S": 28.7}}, "ground_state": {"method": "r²SCAN", "program": "our DFT code", "energy_above_hull_meV_per_atom": 73, "magnetic_order": "antiferromagnetic"}, "notes_on_the_results": {"notes": ["The remaining notes are on the crystal's structure and ground state.", "Only some starts reach its moments, and DFT often gives such a metal moments that the real one lacks, so this one's may not be real."]}, "run_times": {"this_property": ["Our DFT code, r²SCAN single point with Bader charges (36 atoms, 120 k-points, spin-polarised): 5.3 min on 16 vCPUs (AMD EPYC)."]}}